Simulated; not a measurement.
{"molecule": "Nb(OH)3", "what": "The cross section and rate for the ionisation of trihydroxoniobium by electrons, with its polarisability, in the gas", "formula": "H3NbO3", "ligands": {"OH": "hydroxo"}, "about": "Each species is calculated as one molecule in vacuum, in its lowest form found. Molecules are chosen to fill series, and some have never been made.", "series": ["The ions of M(OH)3, in the gas", "The ions of NbX3, in the gas", "The ions of Nb(OH)ₙ, in the gas"], "method": {"structure": "The lowest form found of the neutral, a singlet, from starts that the learned potential OrbMol-v2 proposed. It was relaxed in ωB97X-D3(BJ), in PySCF.", "cross_section": "The binary-encounter-Bethe (BEB) model of Kim and Rudd (Phys. Rev. A 50, 3954), a formula with no fitted constant, on the binding and kinetic energies of Hartree–Fock orbitals from PySCF 2.15.1. Those are in def2-TZVP. The level with the largest share (100%) of the orbital that ωB97X-D3(BJ)'s ion lacks is moved to ωB97M-V's vertical ionisation energy, as is any that lies above that, and the others keep Hartree–Fock's energies, which are often too deep. The rates depend strongly on those levels, so they're rougher than the peak. It's the total over all the ions that a collision gives, but leaves out excitation followed by autoionisation. Orbitals of like energies are listed together. Atoms beyond Ne have that basis uncontracted, and SBKJC core potentials, after Huo and Kim (Chem. Phys. Lett. 319, 576). Ionisation from those cores is left out.", "on_G₀W₀'s_levels": "The same sum, on ωB97X-D3(BJ)'s orbitals in that basis, with their binding energies from PySCF's G₀W₀ (density-fitted, by analytic continuation), and with no level moved. Each estimates a band of the photoelectron spectrum, without spin–orbit coupling, though beyond about 20 eV a real band often breaks up into satellites. Levels that DFT puts deeper than 40 eV only keep DFT's energies, and are marked so. A level's make-up is Löwdin's, in the free atoms' orbitals.", "dipole_and_polarisability": "ωB97M-V without its VV10 term, in PySCF, with all electrons in x2c-TZVPPall and diffuse functions. The polarisability is the electronic part alone, from the dipole in small static fields."}, "checks_against_measurements": ["On 1 measured peak cross section of a transition metal's compound, BEB on Hartree–Fock's levels is off by 0.30 Å² (2.0%), but that is too few to judge. BEB on G₀W₀'s levels is off by 9.7%.", "The rates, and the cross sections away from the peak, aren't checked.", "On 23 measured first photoelectron bands of transition metals' compounds (mostly closed shells), G₀W₀ is off by a mean of 0.25 eV (2.6%) and at most 0.7 eV, which passes the limit of 5% that was set beforehand. Their deeper levels aren't checked.", "On 16 measured polarisabilities (of hydrides, halides, three metallocenes and OsO4), ωB97M-V is off by a mean of 0.31 Å³ (3.6%), which passes the limit of 6% that was set beforehand, as do its trends. It had no case like this one, so this counts as unchecked."], "doubts": ["Some of these results are doubtful; see the notes after them."], "vertical_ionisation_energy_eV": {"ωB97M-V": 6.44, "PBE0-D3(BJ)": 6.21, "r²SCAN-D4": 6.04, "B2GP-PLYP-D3(BJ)": 6.29, "CCSD(T)": 6.4}, "Hartree–Fock_orbitals_[binding_eV,kinetic_eV,electrons]": [[7.2, 37.0, 2, "moved to the ionisation energy"], [13.5, 59.0, 4], [14.1, 56.1, 8], [18.7, 56.5, 4], [19.5, 53.8, 2], [34.8, 75.3, 4], [35.6, 74.4, 2], [45.9, 45.8, 2], [47.2, 45.5, 4], [76.0, 31.0, 2], [559.2, 794.4, 6]], "BEB_cross_section_Å²": {"8 eV": 0.538, "10 eV": 1.18, "12 eV": 1.71, "15 eV": 2.57, "20 eV": 4.51, "30 eV": 7.4, "50 eV": 9.83, "70 eV": 10.6, "100 eV": 10.5, "200 eV": 8.76, "500 eV": 5.36, "1000 eV": 3.3}, "its_peak": {"eV": 82, "Å²": 10.7}, "BEB_rate_coefficient_for_Maxwellian_electrons_m³_per_s": {"kT = 2 eV": {"value": 1.3e-15, "with_the_methods'_highest_and_lowest_ionisation_energies": [1.3e-15, 1.7e-15]}, "kT = 3 eV": {"value": 5.4e-15, "with_the_methods'_highest_and_lowest_ionisation_energies": [5.4e-15, 6.6e-15]}, "kT = 5 eV": {"value": 2.1e-14, "with_the_methods'_highest_and_lowest_ionisation_energies": [2.1e-14, 2.4e-14]}, "kT = 10 eV": {"value": 8.3e-14, "with_the_methods'_highest_and_lowest_ionisation_energies": [8.3e-14, 9e-14]}}, "on_G₀W₀'s_levels": {"G₀W₀_levels_[binding_eV,kinetic_eV,electrons,make-up]": [[6.1, 34.5, 2, "68% Nb 4d, 27% Nb 5s"], [12.0, 60.7, 4, "99% O 2p"], [12.6, 56.9, 8, "86% O 2p"], [17.2, 58.3, 4, "67% O 2p"], [17.8, 55.4, 2, "72% O 2p"], [30.3, 75.8, 6, "74% O 2s"], [41.0, 45.9, 2, "99% Nb 4p", "DFT's"], [42.4, 45.1, 4, "93% Nb 4p", "DFT's"], [67.0, 31.2, 2, "97% Nb 4s", "DFT's"], [523.0, 793.8, 6, "100% O 1s", "DFT's"]], "BEB_cross_section_Å²": {"8 eV": 0.778, "10 eV": 1.51, "12 eV": 2.09, "15 eV": 3.59, "20 eV": 5.96, "30 eV": 9.12, "50 eV": 11.8, "70 eV": 12.5, "100 eV": 12.3, "200 eV": 10.0, "500 eV": 6.07, "1000 eV": 3.73}, "its_peak": {"eV": 78, "Å²": 12.5}, "BEB_rate_coefficient_for_Maxwellian_electrons_m³_per_s": {"kT = 2 eV": 1.8e-15, "kT = 3 eV": 7.2e-15, "kT = 5 eV": 2.8e-14, "kT = 10 eV": 1.1e-13}, "agreement": "Its first level, at 6.10 eV, is 5% below ωB97M-V's vertical ionisation energy. Its peak is 17% above that on Hartree–Fock's levels, and its rate at kT = 3 eV is 35% above theirs."}, "in_ωB97M-V": {"dipole_moment_D": 0.03, "mean_polarisability_Å³": 9.7}, "atoms_in_ωB97X-D3(BJ)_Å": "Nb 0.000 0.000 0.000; O -0.957 1.477 0.597; H -1.442 2.236 0.908; O -0.429 -1.697 0.625; H -0.645 -2.567 0.948; O 1.389 0.222 -1.215; H 2.103 0.333 -1.836", "notes_on_the_results": {"doubts": ["The methods disagree on the spin of Nb(OH)3: the triplet is lower in PBE0-D3(BJ) and r²SCAN-D4, by up to 0.15 eV. The relaxed Nb(OH)3 is taken as the singlet in every method."]}, "run_times": ["ωB97X-D3(BJ) relaxations of a neutral species, with its vibrations, and its single points in four functionals and with spin–orbit coupling, and its ions at that structure, its Hartree–Fock orbitals and its dipole in small fields, in PySCF (7 atoms): 658 s on 4 vCPUs (AMD EPYC).", "a repeat of a neutral's Hartree–Fock orbitals, in PySCF (7 atoms): 14 s on 16 vCPUs (AMD EPYC).", "ωB97X-D3(BJ) single points of a neutral and its cation, with the neutral's Hartree–Fock orbitals and G0W0 levels, in PySCF (7 atoms): 25 s on 4 vCPUs (AMD EPYC)."]}